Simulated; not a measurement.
{"formula": "La2Mn2Ge2N", "space_group": "C2/m", "property": "magnetic ground state among collinear orders", "method": {"name": "r²SCAN", "program": "dft", "known_error": "On metals of V to Ni other than oxides and halides in our tests, it told rightly whether a magnet has a net moment or is an antiferromagnet in 82 of 96, made strong magnets' net moments 14% too large on average, and gave moments to 13 of 22 that have no magnetic order. Its competing phases and elements may have used any of our builds. Put on one zero, their energies agreed within 0.13 meV per atom in nine of ten, but about one magnetic run in fifty ended in another state."}, "notes": ["The moments are spins alone, and a site's is that within a sphere whose radius is about 0.4 of its atom's shortest bond.", "Plain r²SCAN's moments in the antiferromagnetic metals that we tested were about right where the measured ones are large, but 1 to 2 μB too high where those are about 2 μB or less. Plain r²SCAN also gives moments, small or large, to many metals that have no magnetic order."], "caution": "Some of these results are doubtful; see the notes after them.", "structure": {"cell": {"a": 11.377, "b": 4.113, "c": 7.316, "beta": 126.77}, "sites": [["La", "4i", 0.4433, 0, 0.7169], ["Mn", "4i", 0.1946, 0, 0.0777], ["Ge", "4i", 0.1563, 0, 0.693], ["N", "2a", 0, 0, 0]], "relaxed_in": "r²SCAN", "starting_structure": "a calculated one from the Alexandria database"}, "values": {"magnetic_order": "antiferromagnetic", "kind_of_order_is_decided_in_this_method": true, "net_moment_μB_per_formula_unit": 0.0, "site_moments_μB": {"Mn": [3.1, -3.1]}, "list_of_orders": [{"order": "the ground state's order (spins opposed in all of the Mn–Mn pairs at 2.97 Å, all at 3.99 Å and none at 5.87 Å)", "energy_meV_per_magnetic_atom": -112}, {"order": "spins opposed in none of the Mn–Mn pairs at 2.97 Å, all at 3.99 Å and 2/3 at 5.87 Å", "energy_meV_per_magnetic_atom": -105}, {"order": "spins opposed in all of the Mn–Mn pairs at 2.97 Å, all at 3.99 Å and all at 5.87 Å", "energy_meV_per_magnetic_atom": -88}, {"order": "spins opposed in all of the Mn–Mn pairs at 2.97 Å, none at 3.99 Å and 2/3 at 5.87 Å", "energy_meV_per_magnetic_atom": -79}, {"order": "parallel spins", "energy_meV_per_magnetic_atom": 0}]}, "ground_state": {"method": "r²SCAN", "program": "dft", "energy_above_hull_meV_per_atom": 0}, "notes_on_the_results": {"notes": ["By their coarse meshes of k-points, the list's energies can be several meV off.", "Spins are opposed in all of the Mn–Mn pairs at 2.97 Å and in all at 3.86 Å. The spins form (001) layers 0.9 to 4.9 Å apart, two up and two down. The pairs that N bridges at over 140° are Mn–N–Mn at 3.86 Å (180°), all opposed.", "This is the lowest state found from 14 collinear starts. The list's distances and energies, per Mn, are from rougher runs with fewer k-points, on the structure relaxed from parallel spins. With the two compared states relaxed and with the full k-points, this state lies 152 meV per Mn below parallel spins. The list leaves out further states, from −59 up."]}}